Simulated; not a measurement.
{"formula": "BaSrZnSe3", "space_group": "Pnma", "property": "effective masses", "method": {"name": "r²SCAN+rVV10 without spin–orbit coupling or phonons, as the bare bands' conductivity masses, averaged over each edge's carriers at 300 K", "program": "The DFT code and BoltzTraP2 26.3.1", "known_error": "In our tests against HSE06 with spin–orbit coupling, r²SCAN's mean masses were 8% off for the electrons of 12 semiconductors and 13% off for the holes of nine, which were mostly too light."}, "notes": ["A carrier's mass is the harmonic mean over directions.", "The distance to the next band is the least at one k-point, among the states within 0.1 eV of the edge.", "The remaining notes are on the crystal's structure and ground state.", "The gap in r²SCAN+rVV10 is typically 20 to 30% too narrow, by our tests."], "values": {"electron_mass_mₑ": 0.41, "electron_masses_by_direction_mₑ": {"along b": 0.22, "along a": 0.51, "along c": 1.3}, "electron_density_of_states_mass_mₑ": 0.72, "effective_density_of_conduction_states_at_300_K_per_cm3": 1.5e+19, "conduction_bottom_at": "Γ", "distance_to_the_next_conduction_band_eV": 0.0, "hole_mass_mₑ": 1.3, "hole_masses_by_direction_mₑ": {"along c": 1.2, "along a": 1.2, "along b": 1.6}, "hole_density_of_states_mass_mₑ": 1.9, "effective_density_of_valence_states_at_300_K_per_cm3": 6.4e+19, "valence_top_at": "Γ", "distance_to_the_next_valence_band_eV": 0.0}, "structure": {"cell": {"a": 9.254, "b": 4.341, "c": 16.772}, "sites": [["Ba", "4c", 0.0755, 0.25, 0.2057], ["Sr", "4c", 0.2717, 0.25, 0.9566], ["Zn", "4c", 0.1379, 0.25, 0.6337], ["Se", "4c", 0.1886, 0.25, 0.7776], ["Se", "4c", 0.364, 0.25, 0.5594], ["Se", "4c", 0.4962, 0.25, 0.1006]], "relaxed_in": "r²SCAN+rVV10", "starting_structure": "a calculated one from the Open Quantum Materials Database"}, "ground_state": {"method": "r²SCAN+rVV10", "program": "dft", "energy_above_hull_meV_per_atom": 27, "magnetic_order": "none"}, "notes_on_the_results": {"notes": ["Two bands meet at the conduction bottom, to within 5 meV."]}, "run_times": {"this_property": ["r²SCAN+rVV10 single point with band energies, 6 runs (24 atoms, 16 k-points): from 14 s (bands at 24 k-points) to 1.7 min (bands at 320 k-points) on 16 vCPUs (AMD EPYC), summing to 6.0 min.", "r²SCAN+rVV10 single point with band energies (24 atoms, 16 k-points, bands at 1 k-point): 23 s on 4 vCPUs (AMD EPYC).", "BoltzTraP2, band interpolation and Boltzmann transport (24 atoms, 12 bands, 569 irreducible k-points): 8 s on 4 vCPUs (AMD EPYC).", "Together these used 98 vCPU-minutes."]}}